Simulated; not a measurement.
{"formula": "Ca2Nb3Ge4", "space_group": "P2_1/c", "property": "relaxed structure and formation energy", "method": {"name": "r²SCAN", "program": "dft", "known_error": "On alloys and other crystals with few anions or none in our tests, it missed measured formation enthalpies by 0.05 eV per atom and volumes by 1.5% on average. Its competing phases and elements may have used any of our builds. Put on one zero, their energies agreed within 0.13 meV per atom in nine of ten, but about one magnetic run in fifty ended in another state."}, "notes": ["A learned potential took the relaxation's first steps, and DFT finished it. No distortion of lower symmetry was looked for, except any that an order of spins or orbitals brings, so the crystal may be unstable against one.", "The hull is built from a list of measured and predicted phases of these elements, in the same method. Most of those were relaxed by a learned potential and then loosely by DFT, which in a few left the potential's cell as it was.", "In our tests the cohesive energies of 22 transition metals missed by 0.4 eV per atom on average, and a compound carries its elements' errors in proportion.", "The states at the Fermi level are averaged over about 0.1 eV.", "A label such as Nb1 counts that element's sites, in the structure's order.", "The formation energy is relative to fcc Ca, bcc Nb and diamond Ge.", "Our list of phases has no other structure of this formula, so none was compared."], "values": {"formation_energy_eV_per_atom": -0.571, "energy_above_hull_meV_per_atom": 65, "cohesive_energy_eV_per_atom": 4.9, "band_gap_eV": 0.0, "states_at_fermi_level_per_eV_per_atom": 0.56, "unenhanced_sommerfeld_coefficient_mJ_per_K2_per_mol_of_atoms": 1.31, "density_g_per_cm3": 6.25, "volume_Å3_per_atom": 19.18, "magnetic_order": "none", "dimensions_of_bonding": 3, "is_polar": false, "nearest_neighbours_Å": {"Nb–Ge": 2.59, "Ge–Ge": 2.61, "Ca–Ge": 2.88}, "neighbours": {"Ca": "7 Ge at 2.88 to 3.13 Å, 4 Nb (2 at 3.42, 1 at 3.45 and 1 at 3.47 Å) and 1 Ca at 3.42 Å", "Nb1": "6 Ge (2 at 2.76, 2 at 2.81 and 2 at 2.83 Å), 4 Nb (2 at 3.06 and 2 at 3.11 Å) and 4 Ca (2 at 3.42 and 2 at 3.45 Å)", "Nb2": "6 Ge at 2.59 to 2.86 Å, 2 Nb at 3.06 and 3.11 Å and 2 Ca at 3.42 and 3.47 Å", "Ge1": "5 Nb at 2.59 to 2.81 Å, 1 Ge at 2.65 Å and 3 Ca (1 at 2.93, 1 at 2.97 and 1 at 3.12 Å)", "Ge2": "1 Ge at 2.61 Å, 4 Nb at 2.66 to 2.86 Å and 4 Ca at 2.88 to 3.13 Å"}, "lowest_mixture_of_other_formulas": [{"formula": "Nb5Ge3", "space_group": "I4/mcm", "share_of_atoms": 0.533, "formation_energy_eV_per_atom": -0.555, "structure_is_from": "Alexandria"}, {"formula": "CaGe", "space_group": "Cmcm", "share_of_atoms": 0.4, "formation_energy_eV_per_atom": -0.757, "structure_is_from": "the Materials Project"}, {"formula": "CaGe2", "space_group": "R-3m", "share_of_atoms": 0.067, "formation_energy_eV_per_atom": -0.56, "structure_is_from": "the Materials Project"}], "energy_above_that_mixture_meV_per_atom": 65}, "structure": {"cell": {"a": 7.21, "b": 7.203, "c": 7.029, "beta": 108.97}, "sites": [["Ca", "4e", 0.3197, 0.1653, 0.4413], ["Nb", "2a", 0, 0, 0], ["Nb", "4e", 0.2371, 0.6793, 0.2489], ["Ge", "4e", 0.012, 0.1316, 0.6353], ["Ge", "4e", 0.4124, 0.5386, 0.6315]], "relaxed_in": "r²SCAN", "before_relaxation": {"source": "a calculated one from the Alexandria database", "space_group": "P2_1/c", "cell": {"a": 7.247, "b": 7.233, "c": 7.065, "beta": 109.1}, "sites": [["Ca", "4e", 0.3195, 0.1645, 0.4419], ["Nb", "2a", 0, 0, 0], ["Nb", "4e", 0.2378, 0.6795, 0.2488], ["Ge", "4e", 0.0133, 0.1319, 0.6367], ["Ge", "4e", 0.4128, 0.5377, 0.6321]]}}, "notes_on_the_results": {"notes": ["No lower state came from starting with parallel or opposed spins. The first, coarse run had moments, which died in the relaxation."]}, "run_times": {"relaxation_and_ground_state": ["The learned potential PET-MAD, first guess at the structure, which DFT may not use (18 atoms): 14 s on 4 vCPUs (AMD EPYC).", "r²SCAN single point (18 atoms, 36 k-points, spin-polarised): 39 s on 4 vCPUs (Intel Xeon).", "r²SCAN single point, 12 runs: from 9 s (18 atoms, 96 k-points, light settings) to 57 s (36 atoms, 45 k-points, spin-polarised, light settings) on 16 vCPUs (Intel Xeon), summing to 5.5 min.", "r²SCAN relaxation, 2 runs (18 atoms, 120 k-points, spin-polarised, 6 steps): 86 to 91 s each on 16 vCPUs (Intel Xeon).", "r²SCAN single point with band energies (18 atoms, 150 k-points, bands at 199 k-points): 33 s on 16 vCPUs (Intel Xeon).", "Together these used 2.5 vCPU-hours."]}}